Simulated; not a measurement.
{"formula": "GaTe", "space_group": "R-3m", "property": "Seebeck coefficient against doping and temperature", "of": {"carriers": "electrons"}, "method": {"name": "Boltzmann equation at a constant relaxation time, on r²SCAN's bands with spin–orbit coupling and without rVV10", "program": "The DFT code and BoltzTraP2 26.3.1", "known_error": "In our tests on 18 doped crystals with gaps under 1 eV in r²SCAN, it missed 76 measured coefficients by 24 μV/K in the median, and nine in ten by under 100. Our checks add no k-points between the lines that a note describes, so a value can occasionally be off by several times what they show, above all where many bands cross near an edge, as in a supercell."}, "notes": ["Each mass is that of one parabolic band with as many electrons and the same conductivity or Seebeck coefficient. Those are of the electrons alone, and count the undoped crystal's own among them.", "The values without an axis are for grains of all orientations side by side.", "While one sign of carrier conducts, the coefficient depends on how the relaxation time changes with energy, and not on its length. The second set of values has scattering in proportion to the density of states, which in doped crystals missed measurements by more, nearly always falling short, and sometimes had the wrong sign.", "The highest power factor is sought among the dopings of 10¹⁷ to 10²¹ per cm³ that give the coefficient the carriers' own sign, and leave the Fermi level within 0.5 eV of the gap.", "Doping only moves the Fermi level in the static crystal's bands, which is crude at 10²¹ per cm³. Phonon drag and polarons are left out, and whether the crystal can be so doped or so heated isn't calculated."], "caution": "Some of these results are doubtful; see the notes after them.", "values": {"net_doping_per_cm3": [1e+18, 1e+19, 1e+20, 1e+21], "seebeck_coefficient_microvolt_per_K": {"300 K": [-421, -229, -78, null], "600 K": [-294, -312, -138, null], "900 K": [-102, -277, -182, null]}, "seebeck_coefficient_with_scattering_by_density_of_states_microvolt_per_K": {"300 K": [-375, -186, -49, null], "600 K": [-123, -258, -96, null], "900 K": [28, -171, -131, null]}, "seebeck_coefficient_by_axis_microvolt_per_K": {"a": {"300 K": [-421, -229, -78, null], "600 K": [-396, -315, -139, null], "900 K": [-242, -321, -185, null]}, "c": {"300 K": [-420, -228, -76, null], "600 K": [-135, -305, -136, null], "900 K": [59, -194, -177, null]}}, "conductivity_over_relaxation_time_1e18_per_ohm_m_s": {"300 K": [0.11, 1.1, 10, null], "600 K": [0.17, 1.1, 10, null], "900 K": [0.78, 1.3, 9.7, null]}, "conductivity_over_relaxation_time_by_axis_1e18_per_ohm_m_s": {"a": {"300 K": [0.11, 1.1, 11, null], "600 K": [0.16, 1.1, 10, null], "900 K": [0.62, 1.2, 10, null]}, "c": {"300 K": [0.11, 1.1, 9.8, null], "600 K": [0.2, 1.0, 9.4, null], "900 K": [1.1, 1.3, 9.0, null]}}, "undoped_seebeck_coefficient_microvolt_per_K": {"300 K": -21, "600 K": -54, "900 K": -63}, "undoped_seebeck_coefficient_with_scattering_by_density_of_states_microvolt_per_K": {"300 K": 302, "600 K": 117, "900 K": 58}, "undoped_seebeck_coefficient_by_axis_microvolt_per_K": {"a": {"300 K": -365, "600 K": -257, "900 K": -214}, "c": {"300 K": 288, "600 K": 144, "900 K": 95}}, "undoped_conductivity_over_relaxation_time_1e18_per_ohm_m_s": {"300 K": 0.0016, "600 K": 0.14, "900 K": 0.76}, "undoped_conductivity_over_relaxation_time_by_axis_1e18_per_ohm_m_s": {"a": {"300 K": 0.0011, "600 K": 0.1, "900 K": 0.59}, "c": {"300 K": 0.0025, "600 K": 0.21, "900 K": 1.1}}, "undoped_carriers_of_each_sign_per_cm3": {"300 K": 7000000000000000.0, "600 K": 6.7e+17, "900 K": 4.1e+18}, "fermi_level_above_the_conduction_band_bottom_eV": {"300 K": [-0.06, 0.01, 0.13, null], "600 K": [-0.16, -0.05, 0.11, null], "900 K": [-0.2, -0.12, 0.08, null]}, "conductivity_mass_in_electron_masses": {"300 K": [0.25, 0.25, 0.27, null], "600 K": [0.27, 0.27, 0.28, null], "900 K": [0.28, 0.28, 0.29, null]}, "seebeck_mass_in_electron_masses": {"300 K": [0.57, 0.57, 0.58, null], "600 K": [0.58, 0.58, 0.59, null], "900 K": [0.59, 0.59, 0.6, null]}, "highest_power_factor_over_relaxation_time_1e10_W_per_m_K2_s": {"300 K": 7.1, "600 K": 19, "900 K": 34}, "doping_at_that_power_factor_per_cm3": {"300 K": 4e+19, "600 K": 1e+20, "900 K": 2e+20}, "seebeck_coefficient_at_that_power_factor_microvolt_per_K": {"300 K": -133, "600 K": -136, "900 K": -136}, "gap_of_these_bands_eV": 0.35}, "structure": {"cell": {"a": 4.083, "c": 25.264}, "sites": [["Ga", "6c", 0, 0, 0.0478], ["Te", "6c", 0, 0, 0.2361]], "relaxed_in": "r²SCAN+rVV10", "starting_structure": "a guess, made by putting other elements into another crystal's structure, and relaxing or resizing it with learned potentials"}, "ground_state": {"method": "r²SCAN+rVV10", "program": "dft", "energy_above_hull_meV_per_atom": 6, "magnetic_order": "none"}, "notes_on_the_results": {"notes": ["The undoped crystal's own electrons and holes change the coefficient by 10 μV/K or more up to 10¹⁸ per cm³ at 600 K and up to 10¹⁹ at 900 K, and the second set's often at heavier doping and lower temperature too. Those values hang on the gap, and on giving electrons and holes the same relaxation time. r²SCAN usually makes a gap too narrow. HSE06 gives these bands a gap of 0.69 eV.", "The bands have a gap of 0.35 eV, against a gap of 0.44 eV without spin–orbit coupling.", "Within 0.3 eV of their bottom, the conduction bands have minima at the zone-boundary point k = (0.5, 0, 0.5) (3 valleys). Here k is in the reciprocal axes of the conventional cell. Valleys with a barrier of under 15 meV between them count as one. Where two bands cross, the interpolation can make the crossing look like a valley.", "The sums count the calculated bands' states within 1.2 eV of the band edges, with BoltzTraP2's limit on the Fermi function's argument (fd._FD_XMAX) set to 60. For the second set, our script finds the mean squared velocity at each energy in bins of 0.005 meV, on up to eight randomly shifted k-meshes.", "BoltzTraP2 interpolated the bands from 852 k-points that symmetry leaves distinct, and misses further points near the edges by about 1 meV. The crystal's lattice planes lie up to 8.4 Å apart, so each k-point near a band edge was put on a line of 16 across the zone, at right angles to those planes. As a check, the sums were repeated with lines of half as many, and with a Fourier series that is smoother from one line to the next, each time with other random shifts. That changes the given tables of Seebeck coefficients and conductivities by 3% or less, with a coefficient's size taken as at least 86 μV/K and at most 500.", "The undoped values hang on the gap, and the coefficient above all on the assumption that electrons and holes have the same relaxation time. At 300, 600 and 900 K the two sets disagree even in its sign, so the bands alone don't settle it. At 300 K they hold only for a perfect crystal, since a real one's defects can outnumber so few carriers.", "A null Seebeck coefficient at one doping is where the Fermi level would lie over 0.5 eV beyond the gap, which wasn't calculated.", "The remaining notes are on the crystal's structure and ground state.", "The crystal lies 6 meV per atom above another structure of this formula, a measured one (COD 2107252) in space group C2/m.", "In r²SCAN+rVV10, a gap as narrow as this crystal's is often half the real one, or less."]}, "run_times": {"this_property": ["r²SCAN single point, 2 runs (4 atoms): 5 s (100 k-points) and 6 s (392 k-points) on 4 vCPUs (AMD EPYC).", "r²SCAN single point with band energies, 2 runs (4 atoms, 242 k-points): 6 s (bands at 34 k-points) and 23 s (bands at 150 k-points) on 4 vCPUs (AMD EPYC).", "r²SCAN+SOC single point with band energies (4 atoms, 196 k-points, bands at 48 k-points): 10 s on 4 vCPUs (AMD EPYC).", "r²SCAN+SOC single point with band energies, 2 runs (4 atoms, 196 k-points): 6 s (bands at 72 k-points) and 8 s (bands at 69 k-points) on 16 vCPUs (AMD EPYC).", "r²SCAN+SOC single point with band energies, 3 runs (4 atoms, 196 k-points, bands at 235 k-points): 96 s to 1.8 min each on 4 vCPUs (Intel Xeon), summing to 5.2 min.", "BoltzTraP2, band interpolation and Boltzmann transport, 3 runs (4 atoms, 4 bands): from 10 s (444 irreducible k-points) to 12 s (852 irreducible k-points) on 4 vCPUs (AMD EPYC), summing to 34 s.", "BoltzTraP2, band interpolation and search for valleys (4 atoms, 4 bands, 153 irreducible k-points): 3 s on 4 vCPUs (Intel Xeon).", "Together these used 30 vCPU-minutes."]}}